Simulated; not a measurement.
{"material": "amorphous W₅₄Pt₂₄Co₁₇B₅", "nominal_atomic_percent": {"B": 5.0, "Co": 17.0, "Pt": 24.0, "W": 54.0}, "how_its_cells_were_made": "The learned potential PET-OMat-S 1.0 cooled 6 melts of about 100 atoms (starting temperature 4500 K) at 120 K/ps, with its pressure corrected to DFT's, to 45% of their starting temperature, and then to 300 K in a few ps. VASP, in r²SCAN at one k-point, with collinear spin from a ferromagnetic start, then relaxed each glass's atoms and volume at 0 K. So fast a quench leaves more disorder than a real glass has, and the composition may really crystallise or unmix.", "cell": "Number 4 of 5. One cell's values scatter about the glass's.", "atoms_in_the_cell": {"B": 5, "Co": 17, "Pt": 24, "W": 54}, "structure": {"method": "A learned potential's quench, relaxed in r²SCAN by VASP.", "cubic_cell_side_angstrom": 11.372, "positions_angstrom": {"B": [[11.2, 0.06, 0.52], [8.88, 6.2, 9.58], [7.36, 9.6, 4.87], [3.43, 4.95, 3.22], [7.83, 5.11, 4.54]], "Co": [[3.25, 4.2, 10.42], [1.37, 5.99, 10.19], [5.01, 5.15, 0.22], [10.55, 10.4, 2.08], [1.33, 10.25, 7.66], [6.24, 3.82, 1.73], [10.28, 4.9, 10.35], [1.39, 2.39, 4.5], [10.74, 0.11, 6.45], [2.69, 5.82, 1.19], [10.73, 3.19, 3.8], [3.53, 3.26, 4.22], [7.49, 10.95, 8.47], [0.6, 9.61, 5.58], [6.8, 6.89, 9.35], [4.96, 3.9, 6.82], [10.76, 7.27, 9.93]], "Pt": [[3.23, 0.88, 3.37], [1.5, 8.13, 0.27], [0.97, 3.6, 9.05], [11.19, 8.3, 7.76], [0.83, 5.0, 5.47], [9.16, 1.56, 8.0], [8.59, 2.9, 10.57], [3.27, 1.25, 0.11], [6.42, 8.9, 6.76], [3.68, 9.38, 6.79], [5.52, 4.76, 9.07], [1.34, 4.34, 2.8], [10.31, 9.41, 11.2], [3.24, 11.29, 8.93], [1.15, 10.73, 10.39], [3.56, 5.49, 5.55], [7.5, 11.19, 3.23], [7.65, 5.89, 2.4], [8.71, 7.1, 0.15], [5.57, 2.67, 10.79], [11.05, 1.75, 10.66], [8.81, 7.01, 7.6], [9.39, 8.05, 2.54], [9.37, 1.32, 4.57]], "W": [[2.34, 8.35, 9.0], [8.19, 8.96, 9.55], [7.48, 0.33, 6.03], [11.17, 5.64, 7.96], [0.53, 8.62, 3.1], [3.82, 6.87, 10.47], [9.51, 4.88, 5.95], [8.61, 0.31, 10.57], [8.99, 9.49, 6.76], [5.97, 11.17, 10.67], [1.14, 3.89, 0.23], [7.31, 5.01, 11.11], [10.7, 7.42, 5.32], [0.5, 0.19, 4.01], [7.04, 1.46, 1.17], [2.75, 9.61, 4.21], [1.88, 10.6, 1.67], [6.67, 5.71, 6.51], [5.73, 1.84, 3.4], [10.35, 10.65, 8.82], [7.46, 3.05, 5.83], [7.9, 9.86, 0.96], [8.36, 4.37, 8.35], [10.12, 3.78, 1.33], [6.54, 8.64, 2.98], [6.56, 2.22, 8.28], [2.4, 3.06, 6.63], [3.78, 2.43, 8.69], [10.25, 5.61, 3.45], [2.69, 5.37, 8.09], [8.02, 7.38, 4.89], [4.96, 6.31, 2.36], [4.88, 1.82, 5.8], [8.19, 3.3, 3.2], [5.04, 10.76, 1.92], [5.3, 0.03, 7.55], [3.77, 3.35, 1.65], [3.61, 9.84, 11.08], [9.61, 10.01, 4.37], [2.09, 6.75, 3.65], [4.6, 7.01, 7.76], [3.55, 8.4, 2.01], [0.82, 1.2, 8.26], [9.6, 1.24, 1.87], [0.89, 1.76, 1.88], [4.87, 7.71, 4.83], [5.7, 4.58, 4.16], [2.45, 0.47, 6.04], [10.99, 2.6, 6.32], [5.3, 9.15, 9.19], [1.9, 7.47, 6.3], [6.01, 8.19, 0.17], [11.29, 6.26, 1.09], [5.2, 10.6, 4.76]]}}, "density": {"method": "The volume that VASP's r²SCAN gave after the learned potential's quench.", "known_error": "Against 31 measured amorphous metals it was 3% high on average, and its root-mean-square error in a change was 9%.", "g_per_cm3": 17.7}}